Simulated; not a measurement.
{"formula": "Mg2SnO4", "space_group": "Imma", "property": "Bader charges", "method": {"name": "r²SCAN, with Bader's analysis of the density", "program": "our DFT code", "known_error": "In our tests on over 100 crystals, our DFT code's and VASP's mean charges of an element differed by 0.01 e in the median, and by about 0.3 e at most, in perchlorates, where our DFT code's match a calculation with all the electrons."}, "notes": ["Sites are numbered by element in the order of the structure's list, and are given only where an element's atoms differ by 0.05 e or more.", "A Bader charge is not an oxidation state: in a salt it's usually smaller, and in an alloy it also counts how the atoms share the space.", "Our own script averages the atoms' charges, and gives any maximum of the density on a bond between two like atoms of a non-metal or metalloid to those atoms.", "The values leave out spin–orbit coupling.", "The remaining notes are on the crystal's structure and ground state.", "The gap in r²SCAN is typically 20 to 30% too narrow, by our tests."], "caution": "The crystal's structure or ground state is in some doubt; see the notes after the results.", "structure": {"cell": {"a": 6.046, "b": 6.216, "c": 8.596}, "sites": [["Mg", "4c", 0.25, 0.25, 0.25], ["Mg", "4e", 0, 0.25, 0.6371], ["Sn", "4a", 0, 0, 0], ["O", "8h", 0, 0.0181, 0.2357], ["O", "8i", 0.2334, 0.25, 0.0037]], "relaxed_in": "r²SCAN", "starting_structure": "a calculated one from the Materials Project"}, "values": {"mean_charges_e": {"Mg": 1.75, "Sn": 2.52, "O": -1.5}, "charges_of_unlike_sites_e": {"O1": -1.54, "O2": -1.47}, "mean_basin_volumes_Å3": {"Mg": 5.0, "Sn": 9.8, "O": 15.2}}, "ground_state": {"method": "r²SCAN", "program": "our DFT code", "energy_above_hull_meV_per_atom": 10, "magnetic_order": "none"}, "notes_on_the_results": {"notes": ["The remaining notes are on the crystal's structure and ground state.", "The crystal lies 10 meV per atom above another structure of this formula, one from Alexandria in space group P4_122."]}, "run_times": {"this_property": ["Our DFT code, r²SCAN single point with Bader charges (14 atoms, 6×6×6 k-mesh): 14 s on 4 vCPUs (AMD EPYC)."]}}